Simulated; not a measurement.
{"subject": "Diffusion of one Y adatom on W(211)", "series": ["Adatoms on W(211), in which the adatom changes", "Y adatoms on metals' bcc (211) faces, in which the substrate's metal changes"], "substrate": "The cell has W₈₄ and one adatom, in 10.93 × 13.38 Å at 90°, and is 23.1 Å high. It was cut from the bcc crystal (a = 3.154 Å in PBEsol), with close-packed rows along x, and its lowest 36 atoms are held. The clean slab was relaxed in each semilocal method, also from one random shake, which found nothing lower by over 0.02 eV. No other reconstruction was tried, whatever the real face does.", "method": {"PBEsol": "Plane-wave PAW in the DFT code, with a cutoff of 420 eV (the middle of a smooth one), 3 × 3 k-points centred on Γ, Gaussian smearing of 0.15 eV extrapolated to zero, and a dipole correction. Sites and saddles were run without spin, unless a test of each found a lower magnetic state. Each site and saddle is converged to 0.03 eV/Å on DFT's own forces, and each saddle's DFT curvature along its path is negative or nearly zero, unless a doubt says otherwise. Forces had an SCF tolerance of 1e-6 eV an atom, which is looser than the default. Each energy had the default, and the program's search for lower electronic states. In a magnetic slab that search keeps the order of the slab's moments.", "r²SCAN+rVV10": "Converged in the same way at its own lattice constant (+0.2%), with a cutoff of 450 eV. Its points began at PBEsol's, and it had no search of its own for other sites or paths.", "RPBE": "Converged in the same way at its own lattice constant (+1.4%), with a cutoff of 420 eV. Its points began at PBEsol's, and it had no search of its own for other sites or paths.", "search": "The learned potential PET-MAD-S v1.6.0 and then PET-OMAD-S v1.0.0, corrected to this case's 39 PBEsol points, proposed the structures. From 9 unlike places it found 1 site and traced 2 paths between sites, and 2 exchanges with one surface atom, of which DFT followed the lowest if it came within about 0.6 eV of the hops. Every energy here is DFT's, but which sites a saddle joins, and the stability of each point in other directions, rest on that corrected potential.", "left_out": "The energies have no zero-point or thermal part, and no spin–orbit coupling. The cell is neutral, and the surface has no defects but those named."}, "known_errors": ["Against 87 measured barriers on flat faces, mostly of metals, r²SCAN+rVV10's median error is 26% (0.08 eV), more often too high than too low, which misses our mark of 20%. Between cases that share an adatom or a substrate and differ by over 0.1 eV, it has the right order in 169 of 186 pairs, with a mean error of 47% of the mean difference. The measurements have errors too, and those of different laboratories sometimes differ severalfold. On the 67 that all three have, the median errors are 25% in r²SCAN+rVV10, 26% in PBEsol and 19% in RPBE.", "Against 26 measured adsorption energies of metal atoms, nearly all on metals, r²SCAN+rVV10's median error is 26% (0.53 eV; always guessing the measured median gives 15%), and it binds too strongly in 21. That misses our mark of 10%.", "A harder search from other starts, begun on another potential, was made for 24 random cases of this sort. It changed none of 31 barriers by over 0.03 eV, and 2 more had a value in only one of the searches. Rearranged structures are only met by chance, and it met one over 0.1 eV below the usual search's lowest in 1 of those cases. In one its lowest site was 1.6 eV (20%) higher.", "In 15 random cases on flat metals, two more layers with a finer k-mesh and more vacuum changed barriers by a mean of 0.01 eV (2% of their mean size) and at most 0.03 eV, and adsorption energies by a mean of 0.04 eV (1% or less of their mean size) and at most 0.14 eV. In 1 case the larger cell gave no barrier. In one more the two cells' lowest sites were unlike structures, 2.8 eV apart.", "In 11 random cases on flat metals, a wider cell changed barriers by a mean of 0.01 eV (3% of their mean size) and at most 0.07 eV, and adsorption energies by a mean of 0.04 eV (1% of their mean size) and at most 0.11 eV. In one more the two cells' lowest sites were unlike structures, 1.1 eV apart."], "meanings": "An adsorption energy is from the clean slab and the free atom, and is negative where the atom binds. A barrier for hopping is the highest saddle on the lowest route that was found from the adatom's lowest site to a copy of it, less that site's energy. A structure counts as rearranged, and not as a site, if an atom of the slab has left its place, or if the adatom lies over 2 Å below where it would touch the slab from above (by covalent radii). In an exchange the adatom takes a surface atom's place, and that atom becomes the adatom. Its barrier also counts from the lowest site.", "doubts": ["Some of these results are doubtful; see the notes after them."], "energies_eV": {"barrier for hopping, in the easiest direction": {"PBEsol": 0.32, "r²SCAN+rVV10": 0.318, "RPBE": 0.304}, "barrier for hopping, in any other direction": {"PBEsol": 2.157, "r²SCAN+rVV10": 2.121, "RPBE": 1.955}, "barrier for exchange with a surface atom": {"PBEsol": 2.369, "r²SCAN+rVV10": 2.495, "RPBE": 2.232}, "adsorption energy": {"PBEsol": -6.18, "r²SCAN+rVV10": -5.992, "RPBE": -5.183}}, "agreement_between_methods": ["The barrier for hopping spans 0.016 eV among these 3 methods, or 5% of their mean size.", "The adsorption energy spans 0.997 eV among these 3 methods, or 17% of their mean size.", "Of the easiest hop and exchange, the easiest hop is lower in PBEsol, r²SCAN+rVV10 and RPBE.", "They agree on the sign of each energy that more than one of them gives."], "rates_per_second": {"about": "At 25, 100, 250 and 400 °C, for crossing one copy of that saddle from the site that its barrier counts from, by transition-state theory with no tunnelling or recrossing. Every method takes PBEsol's prefactors, which treat the adatom alone, on a held slab, as a quantum harmonic oscillator. The prefactors haven't been checked against measurements, and an error of 0.1 eV in a barrier changes a rate 49-fold at 25 °C and 5.6-fold at 400 °C.", "hopping, in the easiest direction": {"prefactor": "2.1e12, 2.1e12, 2.1e12, 2.1e12 (from vibrations of 2.0, 3.5 and 4.7 THz at the site, and 3.4 and 4.6 THz across the saddle)", "PBEsol": "8.1e6, 9.9e7, 1.7e9, 8.3e9", "r²SCAN+rVV10": "8.8e6, 1.1e8, 1.8e9, 8.6e9", "RPBE": "1.5e7, 1.6e8, 2.4e9, 1.1e10", "fastest_over_slowest": "1.9, 1.6, 1.4, 1.3"}, "hopping, in any other direction": {"prefactor": "4.2e12, 4.1e12, 4.1e12, 4.1e12 (from vibrations of 2.0, 3.5 and 4.7 THz at the site, and 1.6 and 4.9 THz across the saddle)", "PBEsol": "1.4e-24, 3.0e-17, 6.8e-9, 2.9e-4", "r²SCAN+rVV10": "5.8e-24, 9.3e-17, 1.5e-8, 5.4e-4", "RPBE": "3.7e-21, 1.6e-14, 6.0e-7, 9.5e-3", "fastest_over_slowest": "2.6e3, 5.3e2, 88, 33"}, "exchange with a surface atom": {"prefactor": "2.1e12, 2.1e12, 2.1e12, 2.1e12 (assumed to be that for hopping in the easiest direction, so these rates may be tenfold off or more)", "PBEsol": "1.9e-28, 2.1e-20, 3.1e-11, 3.8e-6", "r²SCAN+rVV10": "1.4e-30, 4.2e-22, 1.9e-12, 4.3e-7", "RPBE": "3.9e-26, 1.5e-18, 6.5e-10, 4.0e-5", "fastest_over_slowest": "2.8e4, 3.6e3, 3.4e2, 93"}}, "routes_in_PBEsol": {"barrier for hopping, in the easiest direction": "The route runs along the close-packed rows. On the corrected potential the route has 1 move, of 2.7 Å, and advances by (-2.7, 0.0) Å.", "barrier for hopping, in any other direction": "The route runs across the close-packed rows. On the corrected potential the route has 1 move, of 4.5 Å, and advances by (0.0, -4.5) Å.", "barrier for exchange with a surface atom": "On the corrected potential the W atom that is pushed out ends 5.3 Å from where the adatom was, across the close-packed rows."}, "sites_and_saddles_in_PBEsol": {"lowest site": {"nearest_neighbours_A": "2 W at 2.90, 1 W at 2.96, 1 W at 3.21, 2 W at 3.37", "height_over_the_clean_slab's_outermost_atom_A": 1.65, "most_displaced_atom_of_the_slab": "W, by 0.05 Å", "adatom's_Bader_charge_e": 1.2, "adatom's_Hirshfeld_moment_muB": 0.0, "change_in_the_work_function_eV": -0.53, "atoms_around_the_adatom_A": "Y 0.00 0.00 0.00; W -0.76 2.28 -1.63; W -0.76 -2.28 -1.63; W 1.02 0.00 -2.78; W -1.73 0.00 -2.71; W 1.95 -2.21 -1.64; W 1.95 2.21 -1.64"}, "saddle of the hop in the easiest direction": {"energy_over_the_lowest_site_eV": 0.32, "nearest_neighbours_A": "1 W at 2.90, 2 W at 2.91, 2 W at 3.45", "height_over_the_clean_slab's_outermost_atom_A": 1.7, "most_displaced_atom_of_the_slab": "W, by 0.09 Å", "adatom's_Bader_charge_e": 1.22, "adatom's_Hirshfeld_moment_muB": 0.0, "change_in_the_work_function_eV": -0.55, "adatom's_rough_share_of_the_motion_along_the_path": 0.98, "atoms_around_the_adatom_A": "Y 0.00 0.00 0.00; W -0.31 0.00 -2.88; W 0.64 -2.28 -1.70; W 0.64 2.28 -1.70; W -2.04 -2.23 -1.67; W -2.04 2.23 -1.67; W 2.40 0.00 -2.76; W -3.04 0.00 -2.77"}, "saddle of the hop in another direction": {"energy_over_the_lowest_site_eV": 2.157, "nearest_neighbours_A": "1 W at 2.80, 1 W at 2.86", "height_over_the_clean_slab's_outermost_atom_A": 2.44, "most_displaced_atom_of_the_slab": "W, by 0.05 Å", "adatom's_Bader_charge_e": 0.97, "adatom's_Hirshfeld_moment_muB": 0.0, "change_in_the_work_function_eV": -0.78, "adatom's_rough_share_of_the_motion_along_the_path": 0.98, "atoms_around_the_adatom_A": "Y 0.00 0.00 0.00; W 1.32 0.00 -2.47; W -1.46 0.00 -2.46; W 0.28 -2.24 -3.54; W 0.28 2.24 -3.54; W 4.01 0.00 -2.40"}, "saddle of the exchange": {"energy_over_the_lowest_site_eV": 2.369, "nearest_neighbours_A": "1 W at 2.96, 1 W at 2.97, 1 W at 3.03, 1 W at 3.12, 1 W at 3.26", "height_over_the_clean_slab's_outermost_atom_A": 1.43, "most_displaced_atom_of_the_slab": "W, by 1.37 Å, with its neighbours 1 W at 2.44, 1 W at 2.53, 1 W at 2.88, 1 W at 3.03, 1 Y at 3.03 Å", "adatom's_Bader_charge_e": 1.24, "adatom's_Hirshfeld_moment_muB": 0.0, "change_in_the_work_function_eV": -0.47, "adatom's_rough_share_of_the_motion_along_the_path": 0.13, "atoms_around_the_adatom_A": "Y 0.00 0.00 0.00; W -1.35 0.58 -2.56; W 1.43 0.53 -2.55; W -0.09 -2.91 -0.84; W -0.32 2.77 -1.40; W 2.43 -1.65 -1.42; W -2.79 -1.69 -1.46; W 2.38 2.74 -1.41; W 0.45 -1.70 -3.74"}, "end of the exchange": {"nearest_neighbours_A": "1 W at 2.91, 1 W at 2.95, 1 W at 3.05, 1 W at 3.09, 1 W at 3.13, 1 W at 3.14, 1 W at 3.27, 1 W at 3.34", "height_over_the_clean_slab's_outermost_atom_A": 0.68, "most_displaced_atom_of_the_slab": "W, by 3.23 Å, with its neighbours 1 W at 2.46, 1 W at 2.54, 1 W at 2.61, 1 W at 2.81, 1 W at 3.09, 1 Y at 3.13 Å", "place": "in the place of the atom that it pushed out", "adatom's_Bader_charge_e": 1.31, "adatom's_Hirshfeld_moment_muB": 0.0, "change_in_the_work_function_eV": -0.29, "atoms_around_the_adatom_A": "Y 0.00 0.00 0.00; W 2.82 -0.03 -0.70; W -2.88 -0.09 -0.62; W -1.08 2.22 -1.80; W -1.02 -2.28 -1.82; W -2.05 -2.33 0.41; W 0.76 -0.05 -3.05; W 1.68 2.16 -1.78; W 1.72 -2.24 -1.78; W -1.94 -0.03 -3.04"}}, "clean_surface": {"work_function_eV": {"PBEsol": 4.35, "r²SCAN+rVV10": 4.4, "RPBE": 4.12}, "top_layer's_d_band_centre_from_the_Fermi_level_eV": {"PBEsol": {"W": -0.02}}, "largest_Hirshfeld_moment_of_an_atom_muB": {"PBEsol": 0.0, "r²SCAN+rVV10": 0.44, "RPBE": 0.0}}, "free_atom": {"moment_muB": {"PBEsol": 1.0, "r²SCAN+rVV10": 1.0, "RPBE": 1.0}}, "notes_on_the_results": {"doubts": ["For the saddle of the exchange and clean slab, the program warned in r²SCAN+rVV10 that it couldn't confirm the electronic state as the lowest.", "The clean slab is magnetic in r²SCAN+rVV10 (up to 0.44 μB on an atom), but not in PBEsol and RPBE. That magnetism may be an error of the functional, which its values then carry."]}, "run_times": ["r²SCAN+rVV10 relaxation of a bulk metal in the DFT code (1 atoms): 9 s on 8 vCPUs (AMD EPYC).", "r²SCAN+rVV10 relaxation of a clean slab (84 atoms): 4,214 s on 16 vCPUs (AMD EPYC).", "PBEsol relaxation of a bulk metal in the DFT code (1 atoms): 8 s on 8 vCPUs (AMD EPYC).", "PBEsol relaxation of a clean slab, 2 runs (84 atoms): 179 to 301 s each on 16 vCPUs (AMD EPYC).", "search for sites and paths on the learned potential PET-MAD-S v1.6.0 (85 atoms): 116 s on 8 vCPUs (Intel Xeon).", "PBEsol single points that steer the search in the DFT code, 5 runs (85 atoms): 15 to 21 s each on one H100.", "search for sites and paths on the learned potential PET-OMAD-S v1.0.0, corrected to the DFT points so far, 4 runs (85 atoms): 244 to 380 s each on 8 vCPUs (AMD EPYC).", "PBEsol points that settle a minimum, and its search for lower states, in the DFT code, 3 runs (85 atoms): 35 to 38 s each on one H100.", "PBEsol points that settle a saddle, and its search for lower states, in the DFT code, 5 runs (85 atoms): 39 to 99 s each on one H100.", "PBEsol single point of a clean slab, with the search for lower states, in the DFT code (84 atoms): 324 s on 16 vCPUs (AMD EPYC).", "PBEsol states of a free atom in the DFT code (1 atoms): 35 s on 8 vCPUs (Intel Xeon).", "PBEsol single points for the adatom's vibrations in the DFT code, 3 runs (85 atoms): 25 to 28 s each on one H100.", "r²SCAN+rVV10 single point of a clean slab, with the search for lower states, in the DFT code (84 atoms): 3,521 s on 16 vCPUs (AMD EPYC).", "r²SCAN+rVV10 states of a free atom in the DFT code (1 atoms): 132 s on 8 vCPUs (Intel Xeon).", "r²SCAN+rVV10 points that settle a minimum, and its search for lower states, in the DFT code (85 atoms): 226 s on one H100.", "r²SCAN+rVV10 points that settle a saddle, and its search for lower states, in the DFT code, 4 runs (85 atoms): 199 to 260 s each on one H100.", "RPBE relaxation of a bulk metal in the DFT code (1 atoms): 7 s on 8 vCPUs (AMD EPYC).", "RPBE relaxation of a clean slab, 2 runs (84 atoms): 270 to 388 s each on 16 vCPUs (AMD EPYC).", "RPBE single point of a clean slab, with the search for lower states, in the DFT code (84 atoms): 469 s on 16 vCPUs (AMD EPYC).", "RPBE states of a free atom in the DFT code (1 atoms): 20 s on 8 vCPUs (AMD EPYC).", "RPBE points that settle a minimum, and its search for lower states, in the DFT code (85 atoms): 34 s on one H100.", "RPBE points that settle a saddle, and its search for lower states, in the DFT code, 4 runs (85 atoms): 39 to 77 s each on one H100."]}